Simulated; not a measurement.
{"material": "amorphous Ba₀.₈Hf₀.₂O₁.₂ on 4H-SiC", "family": "amorphous insulators on GaN and silicon carbide", "design": {"channel": "4H-SiC", "host": "Ba", "guest": "Hf", "share": 0.2, "nitrogen": 0}, "what": "one periodic stack of amorphous Ba₀.₈Hf₀.₂O₁.₂ and 4H-SiC(0001), with two interfaces", "formula": "Ba32Hf8C120H24O60Si120", "method": "Quenched from the melt with the learned potential PET-MAD, and partly relaxed in r²SCAN with the channel's inner planes held. The barriers use this stack's line-up, HSE06 edges for the channel, and dielectric-dependent PBE0 edges for the vibrating glass. The channel is two mirrored halves, whose backs are capped with hydrogen and face each other across a gap.", "check_against_measurements": {"summary": "Barriers for holes were compared with 18 photoemission values from three groups, mostly of simple oxides on GaN. A change of insulator within one group's values was 0.63 eV off, against 1.03 eV for predicting no change, but among the metal oxides alone it was hardly better than predicting no change. Barriers for electrons failed the same check (1.6 eV off, no better than no change), and oxynitrides, the interface's own dipole and the other properties are unchecked.", "properties": {"barrier for holes": {"bar": "missed, with an error in a change of 0.63 eV, where 0.5 was allowed and predicting no change gives 1.03", "least_change_taken_as_resolved": "0.65 eV"}}, "failed": {"barrier for electrons": "an error in a change of 1.63 eV, against a bar of 0.50 and 1.60 for predicting no change"}}, "known_limit": "Against 12 measured cases on GaN and SiC, ten of this method's conduction edges were within about 0.8 eV, as often high as low. MgO's was about 3 eV too low, and that of an oxide of Al and Ti 1.5 eV too high. So a change in the barrier for electrons between insulators was no better than predicting none.", "caveats": ["By our own rule, a cell is partly crystallised if its cations' strongest Bragg peak is over half a perfect crystal's. Glassy ones have 0.15 to 0.4 of it, and some lie between.", "The hybrid's gaps of these glasses can miss those of real films by about 2 eV either way. Silica's is 9.9 eV against a measured 8.9 (Afanas'ev and Stesmans, 2000), and MgO's barriers on GaN are 2.3 eV for holes and 0.1 for electrons, against a measured 1.2 and 2.8 (Supardan and colleagues, 2019)."], "quench_ps": 13.8, "partly_crystallised": false, "strongest_bragg_peak_of_the_cations": 0.364, "barriers_ev": {"electrons": -0.258, "holes": 1.343}, "r2scan_gap_at_one_k_point_ev": 1.239, "largest_force_left_ev_angstrom": 0.723, "structure_from_learned_potential": {"lattice_angstrom": [[9.228, 5.328, 0.0], [-9.228, 5.328, 0.0], [0.0, 0.0, 51.396]], "sites_fractional": [["Si", 0.0046, 0.506, 0.535], ["Si", 0.1682, 0.8358, 0.5349], ["Si", 0.9864, 0.9889, 0.5345], ["Si", 0.1679, 0.3311, 0.536], ["Si", 0.3372, 0.6613, 0.5357], ["Si", 0.3323, 0.1641, 0.5344], ["Si", 0.4991, 0.4949, 0.5342], ["Si", 0.6668, 0.8353, 0.5251], ["Si", 0.4989, 0.0005, 0.5351], ["Si", 0.6667, 0.3318, 0.534], ["Si", 0.8372, 0.6671, 0.524], ["Si", 0.8306, 0.1664, 0.5337], ["C", 0.1723, 0.6691, 0.5224], ["C", 0.3337, 0.999, 0.5213], ["C", 0.1596, 0.1598, 0.5228], ["C", 0.3342, 0.4965, 0.5216], ["C", 0.4981, 0.8316, 0.5214], ["C", 0.5004, 0.3322, 0.5212], ["C", 0.6671, 0.6661, 0.521], ["C", 0.8323, 0.0014, 0.5195], ["C", 0.6649, 0.1654, 0.5211], ["C", 0.8345, 0.4987, 0.5204], ["C", 0.0021, 0.8343, 0.52], ["C", 0.0011, 0.335, 0.5226], ["Si", 0.1683, 0.6669, 0.4853], ["Si", 0.3338, 0.0001, 0.4849], ["Si", 0.1653, 0.1657, 0.4854], ["Si", 0.3321, 0.4982, 0.4849], ["Si", 0.4984, 0.8334, 0.4839], ["Si", 0.499, 0.3321, 0.4847], ["Si", 0.6655, 0.6656, 0.4828], ["Si", 0.8343, 0.0018, 0.4832], ["Si", 0.6655, 0.1664, 0.4847], ["Si", 0.8339, 0.4986, 0.4834], ["Si", 0.0023, 0.8349, 0.4833], ["Si", 0.0009, 0.3342, 0.4853], ["C", 0.1667, 0.5, 0.4721], ["C", 0.3333, 0.8333, 0.4721], ["C", 0.1667, 1.0, 0.4721], ["C", 0.3333, 0.3333, 0.4721], ["C", 0.5, 0.6667, 0.4721], ["C", 0.5, 0.1667, 0.4721], ["C", 0.6667, 0.5, 0.4721], ["C", 0.8333, 0.8333, 0.4721], ["C", 0.6667, 1.0, 0.4721], ["C", 0.8333, 0.3333, 0.4721], ["C", 0.0, 0.6667, 0.4721], ["C", 0.0, 0.1667, 0.4721], ["Si", 0.1667, 0.5, 0.4352], ["Si", 0.3333, 0.8333, 0.4352], ["Si", 0.1667, 1.0, 0.4352], ["Si", 0.3333, 0.3333, 0.4352], ["Si", 0.5, 0.6667, 0.4352], ["Si", 0.5, 0.1667, 0.4352], ["Si", 0.6667, 0.5, 0.4352], ["Si", 0.8333, 0.8333, 0.4352], ["Si", 0.6667, 1.0, 0.4352], ["Si", 0.8333, 0.3333, 0.4352], ["Si", 0.0, 0.6667, 0.4352], ["Si", 0.0, 0.1667, 0.4352], ["C", 0.1667, 0.6667, 0.423], ["C", 0.3333, 0.0, 0.423], ["C", 0.1667, 0.1667, 0.423], ["C", 0.3333, 0.5, 0.423], ["C", 0.5, 0.8333, 0.423], ["C", 0.5, 0.3333, 0.423], ["C", 0.6667, 0.6667, 0.423], ["C", 0.8333, 0.0, 0.423], ["C", 0.6667, 0.1667, 0.423], ["C", 0.8333, 0.5, 0.423], ["C", 0.0, 0.8333, 0.423], ["C", 0.0, 0.3333, 0.423], ["Si", 0.1667, 0.6667, 0.3862], ["Si", 0.3333, 0.0, 0.3862], ["Si", 0.1667, 0.1667, 0.3862], ["Si", 0.3333, 0.5, 0.3862], ["Si", 0.5, 0.8333, 0.3862], ["Si", 0.5, 0.3333, 0.3862], ["Si", 0.6667, 0.6667, 0.3862], ["Si", 0.8333, 0.0, 0.3862], ["Si", 0.6667, 0.1667, 0.3862], ["Si", 0.8333, 0.5, 0.3862], ["Si", 0.0, 0.8333, 0.3862], ["Si", 0.0, 0.3333, 0.3862], ["C", 1.0, 0.5, 0.3741], ["C", 0.1667, 0.8333, 0.3741], ["C", 0.0, 0.0, 0.3741], ["C", 0.1667, 0.3333, 0.3741], ["C", 0.3333, 0.6667, 0.3741], ["C", 0.3333, 0.1667, 0.3741], ["C", 0.5, 0.5, 0.3741], ["C", 0.6667, 0.8333, 0.3741], ["C", 0.5, 1.0, 0.3741], ["C", 0.6667, 0.3333, 0.3741], ["C", 0.8333, 0.6667, 0.3741], ["C", 0.8333, 0.1667, 0.3741], ["Si", 1.0, 0.5, 0.3372], ["Si", 0.1667, 0.8333, 0.3372], ["Si", 0.0, 0.0, 0.3372], ["Si", 0.1667, 0.3333, 0.3372], ["Si", 0.3333, 0.6667, 0.3372], ["Si", 0.3333, 0.1667, 0.3372], ["Si", 0.5, 0.5, 0.3372], ["Si", 0.6667, 0.8333, 0.3372], ["Si", 0.5, 1.0, 0.3372], ["Si", 0.6667, 0.3333, 0.3372], ["Si", 0.8333, 0.6667, 0.3372], ["Si", 0.8333, 0.1667, 0.3372], ["C", 0.1667, 0.6667, 0.325], ["C", 0.3333, 0.0, 0.325], ["C", 0.1667, 0.1667, 0.325], ["C", 0.3333, 0.5, 0.325], ["C", 0.5, 0.8333, 0.325], ["C", 0.5, 0.3333, 0.325], ["C", 0.6667, 0.6667, 0.325], ["C", 0.8333, 0.0, 0.325], ["C", 0.6667, 0.1667, 0.325], ["C", 0.8333, 0.5, 0.325], ["C", 0.0, 0.8333, 0.325], ["C", 0.0, 0.3333, 0.325], ["H", 0.1667, 0.6667, 0.3042], ["H", 0.3333, 0.0, 0.3042], ["H", 0.1667, 0.1667, 0.3042], ["H", 0.3333, 0.5, 0.3042], ["H", 0.5, 0.8333, 0.3042], ["H", 0.5, 0.3333, 0.3042], ["H", 0.6667, 0.6667, 0.3042], ["H", 0.8333, 0.0, 0.3042], ["H", 0.6667, 0.1667, 0.3042], ["H", 0.8333, 0.5, 0.3042], ["H", 0.0, 0.8333, 0.3042], ["H", 0.0, 0.3333, 0.3042], ["Si", 0.0018, 0.5033, 0.9969], ["Si", 0.168, 0.8443, 0.9999], ["Si", 0.9986, 0.0013, 0.9991], ["Si", 0.1718, 0.3339, 0.9971], ["Si", 0.3318, 0.6665, 0.9982], ["Si", 0.3501, 0.1727, 0.9998], ["Si", 0.5035, 0.5048, 0.9994], ["Si", 0.6659, 0.8361, 0.9979], ["Si", 0.4959, 0.9974, 0.9991], ["Si", 0.6662, 0.3345, 0.0092], ["Si", 0.8365, 0.6765, 0.9997], ["Si", 0.8317, 0.1665, 0.9986], ["C", 0.1651, 0.67, 0.0108], ["C", 0.3372, 0.0029, 0.013], ["C", 0.1727, 0.1675, 0.0104], ["C", 0.334, 0.5009, 0.0113], ["C", 0.4999, 0.8334, 0.0114], ["C", 0.5035, 0.3408, 0.0144], ["C", 0.6685, 0.6721, 0.0118], ["C", 0.832, 0.002, 0.0117], ["C", 0.6654, 0.1658, 0.0122], ["C", 0.8352, 0.5041, 0.0111], ["C", 0.0001, 0.8374, 0.0129], ["C", 0.0013, 0.3351, 0.01], ["Si", 0.1667, 0.6669, 0.048], ["Si", 0.3335, 0.9998, 0.0491], ["Si", 0.1675, 0.1666, 0.0479], ["Si", 0.3331, 0.5002, 0.0482], ["Si", 0.4996, 0.8326, 0.0483], ["Si", 0.4991, 0.3345, 0.0505], ["Si", 0.6669, 0.6687, 0.0485], ["Si", 0.8332, 0.0001, 0.0484], ["Si", 0.6662, 0.1649, 0.0497], ["Si", 0.8352, 0.5022, 0.0494], ["Si", 1.0, 0.8346, 0.049], ["Si", 0.0013, 0.3339, 0.0477], ["C", 0.1667, 0.5, 0.0611], ["C", 0.3333, 0.8333, 0.0611], ["C", 0.1667, 1.0, 0.0611], ["C", 0.3333, 0.3333, 0.0611], ["C", 0.5, 0.6667, 0.0611], ["C", 0.5, 0.1667, 0.0611], ["C", 0.6667, 0.5, 0.0611], ["C", 0.8333, 0.8333, 0.0611], ["C", 0.6667, 1.0, 0.0611], ["C", 0.8333, 0.3333, 0.0611], ["C", 0.0, 0.6667, 0.0611], ["C", 0.0, 0.1667, 0.0611], ["Si", 0.1667, 0.5, 0.098], ["Si", 0.3333, 0.8333, 0.098], ["Si", 0.1667, 1.0, 0.098], ["Si", 0.3333, 0.3333, 0.098], ["Si", 0.5, 0.6667, 0.098], ["Si", 0.5, 0.1667, 0.098], ["Si", 0.6667, 0.5, 0.098], ["Si", 0.8333, 0.8333, 0.098], ["Si", 0.6667, 1.0, 0.098], ["Si", 0.8333, 0.3333, 0.098], ["Si", 0.0, 0.6667, 0.098], ["Si", 0.0, 0.1667, 0.098], ["C", 0.1667, 0.6667, 0.1103], ["C", 0.3333, 0.0, 0.1103], ["C", 0.1667, 0.1667, 0.1103], ["C", 0.3333, 0.5, 0.1103], ["C", 0.5, 0.8333, 0.1103], ["C", 0.5, 0.3333, 0.1103], ["C", 0.6667, 0.6667, 0.1103], ["C", 0.8333, 0.0, 0.1103], ["C", 0.6667, 0.1667, 0.1103], ["C", 0.8333, 0.5, 0.1103], ["C", 0.0, 0.8333, 0.1103], ["C", 0.0, 0.3333, 0.1103], ["Si", 0.1667, 0.6667, 0.147], ["Si", 0.3333, 0.0, 0.147], ["Si", 0.1667, 0.1667, 0.147], ["Si", 0.3333, 0.5, 0.147], ["Si", 0.5, 0.8333, 0.147], ["Si", 0.5, 0.3333, 0.147], ["Si", 0.6667, 0.6667, 0.147], ["Si", 0.8333, 0.0, 0.147], ["Si", 0.6667, 0.1667, 0.147], ["Si", 0.8333, 0.5, 0.147], ["Si", 0.0, 0.8333, 0.147], ["Si", 0.0, 0.3333, 0.147], ["C", 1.0, 0.5, 0.1591], ["C", 0.1667, 0.8333, 0.1591], ["C", 0.0, 0.0, 0.1591], ["C", 0.1667, 0.3333, 0.1591], ["C", 0.3333, 0.6667, 0.1591], ["C", 0.3333, 0.1667, 0.1591], ["C", 0.5, 0.5, 0.1591], ["C", 0.6667, 0.8333, 0.1591], ["C", 0.5, 1.0, 0.1591], ["C", 0.6667, 0.3333, 0.1591], ["C", 0.8333, 0.6667, 0.1591], ["C", 0.8333, 0.1667, 0.1591], ["Si", 1.0, 0.5, 0.196], ["Si", 0.1667, 0.8333, 0.196], ["Si", 0.0, 0.0, 0.196], ["Si", 0.1667, 0.3333, 0.196], ["Si", 0.3333, 0.6667, 0.196], ["Si", 0.3333, 0.1667, 0.196], ["Si", 0.5, 0.5, 0.196], ["Si", 0.6667, 0.8333, 0.196], ["Si", 0.5, 1.0, 0.196], ["Si", 0.6667, 0.3333, 0.196], ["Si", 0.8333, 0.6667, 0.196], ["Si", 0.8333, 0.1667, 0.196], ["C", 0.1667, 0.6667, 0.2082], ["C", 0.3333, 0.0, 0.2082], ["C", 0.1667, 0.1667, 0.2082], ["C", 0.3333, 0.5, 0.2082], ["C", 0.5, 0.8333, 0.2082], ["C", 0.5, 0.3333, 0.2082], ["C", 0.6667, 0.6667, 0.2082], ["C", 0.8333, 0.0, 0.2082], ["C", 0.6667, 0.1667, 0.2082], ["C", 0.8333, 0.5, 0.2082], ["C", 0.0, 0.8333, 0.2082], ["C", 0.0, 0.3333, 0.2082], ["H", 0.1667, 0.6667, 0.229], ["H", 0.3333, 0.0, 0.229], ["H", 0.1667, 0.1667, 0.229], ["H", 0.3333, 0.5, 0.229], ["H", 0.5, 0.8333, 0.229], ["H", 0.5, 0.3333, 0.229], ["H", 0.6667, 0.6667, 0.229], ["H", 0.8333, 0.0, 0.229], ["H", 0.6667, 0.1667, 0.229], ["H", 0.8333, 0.5, 0.229], ["H", 0.0, 0.8333, 0.229], ["H", 0.0, 0.3333, 0.229], ["Ba", 0.1339, 0.0465, 0.5971], ["O", 0.2189, 0.502, 0.6154], ["O", 0.6869, 0.3476, 0.5648], ["O", 0.1493, 0.8449, 0.5656], ["Hf", 0.8324, 0.8272, 0.9407], ["O", 0.4782, 0.5834, 0.8714], ["Hf", 0.9561, 0.5736, 0.6526], ["Ba", 0.6813, 0.1402, 0.6625], ["O", 0.0412, 0.0144, 0.8561], ["O", 0.8228, 0.144, 0.5644], ["O", 0.5902, 0.0172, 0.8222], ["O", 0.9967, 0.9085, 0.914], ["Ba", 0.1336, 0.5205, 0.7064], ["O", 0.7016, 0.6485, 0.922], ["Ba", 0.7673, 0.4929, 0.7117], ["O", 0.4855, 0.4675, 0.8174], ["Ba", 0.9522, 0.3301, 0.5977], ["O", 0.1559, 0.3064, 0.744], ["O", 0.8245, 0.0923, 0.869], ["O", 0.9917, 0.7264, 0.6238], ["Ba", 0.2727, 0.2867, 0.8516], ["O", 0.1721, 0.877, 0.9692], ["O", 0.2667, 0.6783, 0.7781], ["Ba", 0.6877, 0.2595, 0.8707], ["O", 0.6095, 0.6278, 0.6871], ["O", 0.3589, 0.0391, 0.7848], ["Ba", 0.8723, 0.0462, 0.8238], ["O", 0.548, 0.6384, 0.6162], ["O", 0.4987, 0.9891, 0.5663], ["Ba", 0.2971, 0.4504, 0.7834], ["O", 0.11, 0.0362, 0.6526], ["Ba", 0.202, 0.7458, 0.9373], ["O", 0.028, 0.7972, 0.7848], ["Ba", 0.4936, 0.0395, 0.7322], ["O", 0.9872, 0.5041, 0.9652], ["O", 0.5784, 0.6092, 0.755], ["Ba", 0.6986, 0.8272, 0.7205], ["O", 0.3517, 0.321, 0.616], ["Ba", 0.4343, 0.706, 0.6594], ["O", 0.7038, 0.0138, 0.7572], ["Ba", 0.5464, 0.8146, 0.7884], ["O", 0.8999, 0.6719, 0.6773], ["Hf", 0.5212, 0.1447, 0.8086], ["Hf", 0.3697, 0.4875, 0.5951], ["Ba", 0.1515, 0.0727, 0.7633], ["O", 0.1245, 0.1928, 0.8032], ["O", 0.8056, 0.1548, 0.9673], ["Ba", 0.4102, 0.4085, 0.7176], ["O", 0.3265, 0.6627, 0.9669], ["O", 0.3614, 0.6605, 0.5668], ["Ba", 0.21, 0.121, 0.9409], ["O", 0.8424, 0.6846, 0.9681], ["O", 0.5301, 0.2541, 0.6999], ["Ba", 0.7384, 0.5626, 0.7873], ["O", 0.1741, 0.327, 0.9655], ["O", 0.5212, 0.5118, 0.5652], ["O", 0.422, 0.1562, 0.8408], ["O", 0.1216, 0.2277, 0.899], ["Ba", 0.2437, 0.7533, 0.602], ["Ba", 0.5168, 0.188, 0.5992], ["Ba", 0.5665, 0.8625, 0.8718], ["O", 0.7331, 0.4956, 0.8522], ["Hf", 0.9594, 0.0415, 0.8897], ["O", 0.2887, 0.4487, 0.6813], ["O", 0.6842, 0.1953, 0.9193], ["O", 0.7067, 0.7739, 0.8276], ["O", 0.408, 0.1975, 0.9703], ["Ba", 0.8579, 0.8493, 0.6505], ["O", 0.7786, 0.424, 0.629], ["Ba", 0.5497, 0.4382, 0.6526], ["Ba", 0.9867, 0.31, 0.9348], ["O", 0.4769, 0.861, 0.9165], ["O", 0.2118, 0.8493, 0.732], ["Ba", 0.6671, 0.9127, 0.5917], ["O", 0.1674, 0.663, 0.6615], ["Hf", 0.6355, 0.0133, 0.9389], ["O", 0.1829, 0.3401, 0.5675], ["O", 0.9047, 0.4036, 0.6799], ["Ba", 0.8953, 0.2669, 0.7663], ["Ba", 0.4488, 0.5944, 0.9306], ["O", 0.5621, 0.9221, 0.6954], ["O", 0.7943, 0.9803, 0.9197], ["Ba", 0.1253, 0.2751, 0.6499], ["Ba", 0.8091, 0.5993, 0.5879], ["O", 0.668, 0.8394, 0.9653], ["O", 0.4373, 0.9774, 0.6338], ["Hf", 0.6137, 0.5843, 0.8456], ["O", 0.9328, 0.9423, 0.5643], ["O", 0.9636, 0.5343, 0.7487], ["O", 0.5153, 0.4973, 0.9685], ["Ba", 0.1592, 0.9129, 0.8283], ["Ba", 0.2534, 0.9377, 0.6713], ["O", 0.6846, 0.2999, 0.7887], ["O", 0.9983, 0.525, 0.5658], ["O", 0.9809, 0.9905, 0.9676], ["O", 0.5004, 0.9952, 0.9677], ["Hf", 0.1253, 0.7211, 0.7619], ["Ba", 0.6886, 0.4293, 0.947], ["O", 0.8255, 0.0701, 0.6296], ["O", 0.3384, 0.1664, 0.5653]]}, "structure_after_r2scan": {"lattice_angstrom": [[9.228, 5.328, 0.0], [-9.228, 5.328, 0.0], [0.0, 0.0, 51.396]], "sites_fractional": [["Si", 0.0054, 0.5064, 0.5348], ["Si", 0.1672, 0.8356, 0.5348], ["Si", 0.9861, 0.9884, 0.5347], ["Si", 0.1682, 0.3314, 0.5363], ["Si", 0.3369, 0.6617, 0.5356], ["Si", 0.3328, 0.1643, 0.5346], ["Si", 0.4988, 0.4952, 0.5344], ["Si", 0.6672, 0.8355, 0.5252], ["Si", 0.4987, 0.0011, 0.5353], ["Si", 0.6674, 0.3327, 0.5339], ["Si", 0.8364, 0.6671, 0.5239], ["Si", 0.8302, 0.1665, 0.5339], ["C", 0.1725, 0.6697, 0.5223], ["C", 0.3333, 0.9991, 0.5215], ["C", 0.1602, 0.1603, 0.5231], ["C", 0.3339, 0.4967, 0.5218], ["C", 0.4986, 0.8321, 0.5216], ["C", 0.5003, 0.3325, 0.5213], ["C", 0.666, 0.6655, 0.5206], ["C", 0.8326, 0.0017, 0.5197], ["C", 0.6649, 0.1658, 0.5213], ["C", 0.835, 0.4996, 0.5205], ["C", 0.0013, 0.8339, 0.52], ["C", 0.0012, 0.3349, 0.5228], ["Si", 0.1685, 0.667, 0.4853], ["Si", 0.3339, 0.0001, 0.485], ["Si", 0.1652, 0.1656, 0.4856], ["Si", 0.3319, 0.4979, 0.4851], ["Si", 0.4987, 0.8337, 0.484], ["Si", 0.4987, 0.3319, 0.4849], ["Si", 0.6653, 0.6655, 0.4826], ["Si", 0.8341, 0.0019, 0.4832], ["Si", 0.6653, 0.1665, 0.4848], ["Si", 0.8341, 0.4989, 0.4835], ["Si", 0.0022, 0.8347, 0.4833], ["Si", 0.001, 0.3342, 0.4855], ["C", 0.1667, 0.5, 0.4721], ["C", 0.3333, 0.8333, 0.4721], ["C", 0.1667, 1.0, 0.4721], ["C", 0.3333, 0.3333, 0.4721], ["C", 0.5, 0.6667, 0.4721], ["C", 0.5, 0.1667, 0.4721], ["C", 0.6667, 0.5, 0.4721], ["C", 0.8333, 0.8333, 0.4721], ["C", 0.6667, 1.0, 0.4721], ["C", 0.8333, 0.3333, 0.4721], ["C", 0.0, 0.6667, 0.4721], ["C", 0.0, 0.1667, 0.4721], ["Si", 0.1667, 0.5, 0.4352], ["Si", 0.3333, 0.8333, 0.4352], ["Si", 0.1667, 1.0, 0.4352], ["Si", 0.3333, 0.3333, 0.4352], ["Si", 0.5, 0.6667, 0.4352], ["Si", 0.5, 0.1667, 0.4352], ["Si", 0.6667, 0.5, 0.4352], ["Si", 0.8333, 0.8333, 0.4352], ["Si", 0.6667, 1.0, 0.4352], ["Si", 0.8333, 0.3333, 0.4352], ["Si", 0.0, 0.6667, 0.4352], ["Si", 0.0, 0.1667, 0.4352], ["C", 0.1667, 0.6667, 0.423], ["C", 0.3333, 0.0, 0.423], ["C", 0.1667, 0.1667, 0.423], ["C", 0.3333, 0.5, 0.423], ["C", 0.5, 0.8333, 0.423], ["C", 0.5, 0.3333, 0.423], ["C", 0.6667, 0.6667, 0.423], ["C", 0.8333, 0.0, 0.423], ["C", 0.6667, 0.1667, 0.423], ["C", 0.8333, 0.5, 0.423], ["C", 0.0, 0.8333, 0.423], ["C", 0.0, 0.3333, 0.423], ["Si", 0.1667, 0.6667, 0.3862], ["Si", 0.3333, 0.0, 0.3862], ["Si", 0.1667, 0.1667, 0.3862], ["Si", 0.3333, 0.5, 0.3862], ["Si", 0.5, 0.8333, 0.3862], ["Si", 0.5, 0.3333, 0.3862], ["Si", 0.6667, 0.6667, 0.3862], ["Si", 0.8333, 0.0, 0.3862], ["Si", 0.6667, 0.1667, 0.3862], ["Si", 0.8333, 0.5, 0.3862], ["Si", 0.0, 0.8333, 0.3862], ["Si", 0.0, 0.3333, 0.3862], ["C", 1.0, 0.5, 0.3741], ["C", 0.1667, 0.8333, 0.3741], ["C", 0.0, 0.0, 0.3741], ["C", 0.1667, 0.3333, 0.3741], ["C", 0.3333, 0.6667, 0.3741], ["C", 0.3333, 0.1667, 0.3741], ["C", 0.5, 0.5, 0.3741], ["C", 0.6667, 0.8333, 0.3741], ["C", 0.5, 1.0, 0.3741], ["C", 0.6667, 0.3333, 0.3741], ["C", 0.8333, 0.6667, 0.3741], ["C", 0.8333, 0.1667, 0.3741], ["Si", 1.0, 0.5, 0.3372], ["Si", 0.1667, 0.8333, 0.3372], ["Si", 0.0, 0.0, 0.3372], ["Si", 0.1667, 0.3333, 0.3372], ["Si", 0.3333, 0.6667, 0.3372], ["Si", 0.3333, 0.1667, 0.3372], ["Si", 0.5, 0.5, 0.3372], ["Si", 0.6667, 0.8333, 0.3372], ["Si", 0.5, 1.0, 0.3372], ["Si", 0.6667, 0.3333, 0.3372], ["Si", 0.8333, 0.6667, 0.3372], ["Si", 0.8333, 0.1667, 0.3372], ["C", 0.1667, 0.6667, 0.325], ["C", 0.3333, 0.0, 0.325], ["C", 0.1667, 0.1667, 0.325], ["C", 0.3333, 0.5, 0.325], ["C", 0.5, 0.8333, 0.325], ["C", 0.5, 0.3333, 0.325], ["C", 0.6667, 0.6667, 0.325], ["C", 0.8333, 0.0, 0.325], ["C", 0.6667, 0.1667, 0.325], ["C", 0.8333, 0.5, 0.325], ["C", 0.0, 0.8333, 0.325], ["C", 0.0, 0.3333, 0.325], ["H", 0.1667, 0.6667, 0.3042], ["H", 0.3333, 0.0, 0.3042], ["H", 0.1667, 0.1667, 0.3042], ["H", 0.3333, 0.5, 0.3042], ["H", 0.5, 0.8333, 0.3042], ["H", 0.5, 0.3333, 0.3042], ["H", 0.6667, 0.6667, 0.3042], ["H", 0.8333, 0.0, 0.3042], ["H", 0.6667, 0.1667, 0.3042], ["H", 0.8333, 0.5, 0.3042], ["H", 0.0, 0.8333, 0.3042], ["H", 0.0, 0.3333, 0.3042], ["Si", 0.9992, 0.4999, 0.997], ["Si", 0.1662, 0.8417, 0.0], ["Si", 0.9951, 0.9977, 0.9993], ["Si", 0.1698, 0.332, 0.9972], ["Si", 0.33, 0.6658, 0.999], ["Si", 0.3476, 0.1708, 0.9998], ["Si", 0.5025, 0.5025, 0.0004], ["Si", 0.6638, 0.834, 0.999], ["Si", 0.4939, 0.9956, 0.9998], ["Si", 0.6646, 0.3321, 0.0089], ["Si", 0.8334, 0.6717, 0.9998], ["Si", 0.8297, 0.1635, 0.9992], ["C", 0.163, 0.668, 0.0109], ["C", 0.3349, 0.0012, 0.0131], ["C", 0.1699, 0.1653, 0.0102], ["C", 0.3325, 0.4992, 0.0114], ["C", 0.4981, 0.8319, 0.0119], ["C", 0.5018, 0.338, 0.0145], ["C", 0.6674, 0.6702, 0.0121], ["C", 0.8306, 1.0, 0.0121], ["C", 0.664, 0.164, 0.0124], ["C", 0.8337, 0.5014, 0.0112], ["C", 0.9977, 0.8342, 0.0127], ["C", 0.9999, 0.3327, 0.01], ["Si", 0.1661, 0.6665, 0.048], ["Si", 0.333, 0.9995, 0.0491], ["Si", 0.167, 0.166, 0.0478], ["Si", 0.3328, 0.4999, 0.0483], ["Si", 0.4992, 0.8324, 0.0485], ["Si", 0.4992, 0.334, 0.0505], ["Si", 0.6668, 0.6684, 0.0487], ["Si", 0.8331, 0.9998, 0.0486], ["Si", 0.6659, 0.1649, 0.0498], ["Si", 0.8345, 0.5013, 0.0494], ["Si", 0.9994, 0.834, 0.0489], ["Si", 0.0011, 0.3334, 0.0477], ["C", 0.1667, 0.5, 0.0611], ["C", 0.3333, 0.8333, 0.0611], ["C", 0.1667, 1.0, 0.0611], ["C", 0.3333, 0.3333, 0.0611], ["C", 0.5, 0.6667, 0.0611], ["C", 0.5, 0.1667, 0.0611], ["C", 0.6667, 0.5, 0.0611], ["C", 0.8333, 0.8333, 0.0611], ["C", 0.6667, 1.0, 0.0611], ["C", 0.8333, 0.3333, 0.0611], ["C", 0.0, 0.6667, 0.0611], ["C", 0.0, 0.1667, 0.0611], ["Si", 0.1667, 0.5, 0.098], ["Si", 0.3333, 0.8333, 0.098], ["Si", 0.1667, 1.0, 0.098], ["Si", 0.3333, 0.3333, 0.098], ["Si", 0.5, 0.6667, 0.098], ["Si", 0.5, 0.1667, 0.098], ["Si", 0.6667, 0.5, 0.098], ["Si", 0.8333, 0.8333, 0.098], ["Si", 0.6667, 1.0, 0.098], ["Si", 0.8333, 0.3333, 0.098], ["Si", 0.0, 0.6667, 0.098], ["Si", 0.0, 0.1667, 0.098], ["C", 0.1667, 0.6667, 0.1103], ["C", 0.3333, 0.0, 0.1103], ["C", 0.1667, 0.1667, 0.1103], ["C", 0.3333, 0.5, 0.1103], ["C", 0.5, 0.8333, 0.1103], ["C", 0.5, 0.3333, 0.1103], ["C", 0.6667, 0.6667, 0.1103], ["C", 0.8333, 0.0, 0.1103], ["C", 0.6667, 0.1667, 0.1103], ["C", 0.8333, 0.5, 0.1103], ["C", 0.0, 0.8333, 0.1103], ["C", 0.0, 0.3333, 0.1103], ["Si", 0.1667, 0.6667, 0.147], ["Si", 0.3333, 0.0, 0.147], ["Si", 0.1667, 0.1667, 0.147], ["Si", 0.3333, 0.5, 0.147], ["Si", 0.5, 0.8333, 0.147], ["Si", 0.5, 0.3333, 0.147], ["Si", 0.6667, 0.6667, 0.147], ["Si", 0.8333, 0.0, 0.147], ["Si", 0.6667, 0.1667, 0.147], ["Si", 0.8333, 0.5, 0.147], ["Si", 0.0, 0.8333, 0.147], ["Si", 0.0, 0.3333, 0.147], ["C", 1.0, 0.5, 0.1591], ["C", 0.1667, 0.8333, 0.1591], ["C", 0.0, 0.0, 0.1591], ["C", 0.1667, 0.3333, 0.1591], ["C", 0.3333, 0.6667, 0.1591], ["C", 0.3333, 0.1667, 0.1591], ["C", 0.5, 0.5, 0.1591], ["C", 0.6667, 0.8333, 0.1591], ["C", 0.5, 1.0, 0.1591], ["C", 0.6667, 0.3333, 0.1591], ["C", 0.8333, 0.6667, 0.1591], ["C", 0.8333, 0.1667, 0.1591], ["Si", 1.0, 0.5, 0.196], ["Si", 0.1667, 0.8333, 0.196], ["Si", 0.0, 0.0, 0.196], ["Si", 0.1667, 0.3333, 0.196], ["Si", 0.3333, 0.6667, 0.196], ["Si", 0.3333, 0.1667, 0.196], ["Si", 0.5, 0.5, 0.196], ["Si", 0.6667, 0.8333, 0.196], ["Si", 0.5, 1.0, 0.196], ["Si", 0.6667, 0.3333, 0.196], ["Si", 0.8333, 0.6667, 0.196], ["Si", 0.8333, 0.1667, 0.196], ["C", 0.1667, 0.6667, 0.2082], ["C", 0.3333, 0.0, 0.2082], ["C", 0.1667, 0.1667, 0.2082], ["C", 0.3333, 0.5, 0.2082], ["C", 0.5, 0.8333, 0.2082], ["C", 0.5, 0.3333, 0.2082], ["C", 0.6667, 0.6667, 0.2082], ["C", 0.8333, 0.0, 0.2082], ["C", 0.6667, 0.1667, 0.2082], ["C", 0.8333, 0.5, 0.2082], ["C", 0.0, 0.8333, 0.2082], ["C", 0.0, 0.3333, 0.2082], ["H", 0.1667, 0.6667, 0.229], ["H", 0.3333, 0.0, 0.229], ["H", 0.1667, 0.1667, 0.229], ["H", 0.3333, 0.5, 0.229], ["H", 0.5, 0.8333, 0.229], ["H", 0.5, 0.3333, 0.229], ["H", 0.6667, 0.6667, 0.229], ["H", 0.8333, 0.0, 0.229], ["H", 0.6667, 0.1667, 0.229], ["H", 0.8333, 0.5, 0.229], ["H", 0.0, 0.8333, 0.229], ["H", 0.0, 0.3333, 0.229], ["Ba", 0.1364, 0.0604, 0.5967], ["O", 0.2231, 0.5113, 0.6164], ["O", 0.6914, 0.3519, 0.5647], ["O", 0.1443, 0.8435, 0.5655], ["Hf", 0.8174, 0.8141, 0.9418], ["O", 0.4563, 0.517, 0.8668], ["Hf", 0.9593, 0.5736, 0.6517], ["Ba", 0.6909, 0.1478, 0.6613], ["O", 0.035, 0.9807, 0.8567], ["O", 0.8222, 0.1444, 0.5647], ["O", 0.6187, 0.0838, 0.8184], ["O", 0.9841, 0.8826, 0.9153], ["Ba", 0.1369, 0.537, 0.7089], ["O", 0.6727, 0.6481, 0.9212], ["Ba", 0.7701, 0.4844, 0.711], ["O", 0.478, 0.3907, 0.8135], ["Ba", 0.9562, 0.3319, 0.5973], ["O", 0.1783, 0.3424, 0.7478], ["O", 0.8013, 0.0308, 0.8676], ["O", 0.0, 0.7318, 0.6238], ["Ba", 0.2431, 0.2567, 0.8514], ["O", 0.1691, 0.8725, 0.9692], ["O", 0.2384, 0.6971, 0.7884], ["Ba", 0.6522, 0.1877, 0.8693], ["O", 0.6057, 0.6389, 0.6897], ["O", 0.3525, 0.0545, 0.7884], ["Ba", 0.8597, 0.9925, 0.8229], ["O", 0.5459, 0.6469, 0.6167], ["O", 0.4967, 0.99, 0.5665], ["Ba", 0.295, 0.4763, 0.7869], ["O", 0.1179, 0.0461, 0.6541], ["Ba", 0.1902, 0.7351, 0.9376], ["O", 0.0178, 0.8237, 0.7842], ["Ba", 0.4961, 0.0687, 0.7325], ["O", 0.9827, 0.4971, 0.9653], ["O", 0.547, 0.6426, 0.758], ["Ba", 0.686, 0.8445, 0.7215], ["O", 0.3569, 0.3305, 0.6163], ["Ba", 0.4302, 0.7115, 0.6595], ["O", 0.7015, 0.033, 0.7575], ["Ba", 0.5251, 0.8576, 0.7884], ["O", 0.8636, 0.6453, 0.6733], ["Hf", 0.5156, 0.1958, 0.8087], ["Hf", 0.3727, 0.4956, 0.5953], ["Ba", 0.1501, 0.1033, 0.7674], ["O", 0.0943, 0.2099, 0.8056], ["O", 0.8009, 0.1471, 0.9679], ["Ba", 0.4146, 0.4286, 0.7187], ["O", 0.3226, 0.6627, 0.9677], ["O", 0.3601, 0.6609, 0.5668], ["Ba", 0.1995, 0.107, 0.9415], ["O", 0.8331, 0.6733, 0.9679], ["O", 0.5306, 0.2663, 0.6983], ["Ba", 0.7275, 0.5882, 0.7813], ["O", 0.1739, 0.3268, 0.9654], ["O", 0.5225, 0.5151, 0.5655], ["O", 0.3998, 0.1301, 0.8439], ["O", 0.103, 0.2026, 0.8988], ["Ba", 0.2528, 0.7658, 0.6009], ["Ba", 0.5237, 0.2003, 0.599], ["Ba", 0.5761, 0.7974, 0.8798], ["O", 0.7135, 0.4307, 0.8504], ["Hf", 0.9506, 0.0111, 0.8897], ["O", 0.2845, 0.4596, 0.6832], ["O", 0.6815, 0.1816, 0.9207], ["O", 0.6837, 0.7104, 0.8245], ["O", 0.4032, 0.1964, 0.97], ["Ba", 0.87, 0.8584, 0.6497], ["O", 0.7897, 0.4228, 0.6277], ["Ba", 0.565, 0.4602, 0.653], ["Ba", 0.9736, 0.2954, 0.9346], ["O", 0.4679, 0.8471, 0.9174], ["O", 0.225, 0.8522, 0.7345], ["Ba", 0.6674, 0.9179, 0.5922], ["O", 0.1675, 0.679, 0.6646], ["Hf", 0.6279, 0.9997, 0.9403], ["O", 0.1828, 0.3394, 0.568], ["O", 0.9125, 0.4075, 0.6797], ["Ba", 0.8719, 0.2786, 0.7746], ["Ba", 0.4114, 0.557, 0.9352], ["O", 0.5531, 0.9383, 0.6956], ["O", 0.7885, 0.9692, 0.9203], ["Ba", 0.1311, 0.2866, 0.6507], ["Ba", 0.8305, 0.6117, 0.5859], ["O", 0.6627, 0.8356, 0.9664], ["O", 0.4517, 0.9833, 0.6329], ["Hf", 0.5972, 0.52, 0.8422], ["O", 0.9323, 0.9418, 0.5645], ["O", 0.9601, 0.5513, 0.7514], ["O", 0.5163, 0.4933, 0.9695], ["Ba", 0.1807, 0.893, 0.8289], ["Ba", 0.2767, 0.9566, 0.6707], ["O", 0.6547, 0.3162, 0.7798], ["O", 0.0023, 0.5269, 0.5657], ["O", 0.9728, 0.9839, 0.9678], ["O", 0.496, 0.9919, 0.9683], ["Hf", 0.1175, 0.7377, 0.7645], ["Ba", 0.6757, 0.4162, 0.946], ["O", 0.8382, 0.0766, 0.6294], ["O", 0.3394, 0.1669, 0.5656]]}, "definitions": "The barrier for holes is the channel's valence edge less the insulator's, and that for electrons is the insulator's conduction edge less the channel's. By our own rule, the glass's valence edge passes over one filled level for every 20 anions, which in oxides usually puts it 0.2 to 0.7 eV under the highest, and with nitrogen can put it further. Its conduction edge passes over up to as many empty levels that are spread over fewer than ten atoms.", "run_times": ["r²SCAN and HSE06 on the channel's crystal (8 atoms): 8 s on 16 vCPUs (Intel Xeon).", "melt, quench and vibrations of the glass with PET-MAD, 6 runs (88 atoms): 1,099 to 1,543 s each on 4 vCPUs (AMD EPYC, Intel Xeon).", "r²SCAN relaxation of the glass in the DFT code, 6 runs (88 atoms): 592 to 990 s each on 16 vCPUs (AMD EPYC).", "levels of the glass in the DFT code, once with HSE06 and twice with dielectric-dependent PBE0, 6 runs (88 atoms): 307 to 771 s each on 16 vCPUs (AMD EPYC, Intel Xeon).", "melt and quench of the insulator on the channel with PET-MAD, 10 runs (268 atoms): 663 to 1,991 s each on 16 vCPUs (AMD EPYC, Intel Xeon).", "r²SCAN relaxation of the stack in the DFT code, 10 runs (364 atoms): 347 to 569 s each on 16 vCPUs (AMD EPYC, Intel Xeon)."]}